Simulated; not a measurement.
{"what": "Decomposition of Al(Me-amd)(C2H5)2 in the gas", "formula": "AlC8H19N2", "abbreviations": {"Me-amd": "N,N'-dimethylacetamidinate, C4H9N2"}, "about": "The first step by which one uncharged molecule falls into two, in the gas, which competes with atomic layer deposition. Routes of several steps, chains of radicals, reactions between molecules and those on surfaces weren't searched, and any of them can be far faster. The molecule is a precursor, a co-reactant or a possible by-product of a cycle that deposits a conductor, and may never have been made. Formulas show which atoms are joined, and no multiple bonds.", "method": {"program": "The DFT code, in Gaussian basis sets, with all electrons and scalar relativity (X2C), but for the values that are marked as in plane waves.", "search": "The learned potential OrbMol-v2 searched each species' shapes, conformers and spins. It also ranked the breaking of every bond outside a ring, and the usual eliminations, in which an atom or group moves through a ring of up to six to another that then leaves. It sought the saddles of up to six with low products. DFT followed the loss of each ligand from a metal, and what the potential found likeliest of the rest. Retro-ene steps, those that break two bonds of a ring, and most within one alkyl group weren't searched.", "structures": "The lowest few forms of each low spin, and the saddles, were relaxed in PBE0-D3(BJ), which also gave the harmonic vibrations. That used x2c-TZVPPall on C and H, and the energies' basis on other atoms.", "energies": "Single points on those structures, each with a search for lower electronic states, in x2c-TZVPPall (quadruple zeta from K on) with added diffuse functions, and with no counterpoise correction. Open shells are unrestricted, and so is a singlet where that lowers it. Each species has the spin that is lowest in ωB97M-V, which is the main method, and a saddle has the molecule's. ωB97M(2) is a double hybrid, which can fail badly for a partly filled d shell.", "CCSD(T)": "On restricted Hartree–Fock orbitals, in x2c-TZVPPall, plus MP2's change on going to x2c-QZVPPall with added diffuse functions. Hf to Hg instead have cc-pwCVTZ-PP and cc-pwCVQZ-PP, with core potentials. The valence is correlated, with any shells just under it. It isn't extrapolated to a complete basis.", "plane_waves": "Four functionals that are used on metals' surfaces are shown for comparison, and enter no rate. They are PAW single points on the same structures and spins, with 10 Å or more between periodic images, and cutoffs centred on 510 or 570 eV. RPBE has no dispersion, and optB88-vdW is close kin to rev-vdW-DF2, so their agreement shows little.", "thermal_terms": "An ideal gas of rigid rotors with unscaled harmonic vibrations, in one conformer. The entropy of modes under about 100 cm⁻¹ is damped by Grimme's formula. All the methods share these terms, and the spin–orbit shift.", "charges_and_bond_orders": "Intrinsic charges come from the DFT code's own form of intrinsic atomic orbitals, and bond orders are Wiberg–Mayer indices in similar orbitals.", "rates": "A channel with a saddle has transition-state theory's rate, with no tunnelling. One without is a rough ceiling, as no path was calculated: the equilibrium constant, times the rate at which its products would rejoin at every collision of hard spheres 5 Å across. That ceiling and kT/h cap every channel. A barrier to rejoining, a change of spin or the need to line up can make the real rate lower by powers of ten. Each is then slowed to 100 Pa of N2 by Lindemann and Hinshelwood's formula, with strong collisions and harmonic states. They're forward rates alone, and an error of 10 kJ/mol changes one 8-fold at 300 °C. The shared entropies' error can be tenfold too, and isn't in the spread."}, "check_against_measurements": "A check on 9 measured activation energies (of β-hydride elimination from alkyls of B, Al and Ga, and of the decay of SiH4, Si2H6 and GeH4) missed its marks, as only 5 gave a saddle in PBE0. With ωB97M-V added for such saddles, 9 of the same cases give one, and ωB97M-V is off by a mean of 10 kJ/mol (6.3%), and most on Si2H6, whose saddle lies under its products. Its changes between like molecules are 83% off, and too few are clear for a verdict. On 36 measured main-group bond enthalpies (nearly all to H, halogens or alkyls, and none of them to Ga or In), ωB97M-V is off by a mean of 10 kJ/mol (3.1%), and passes the marks that were set beforehand. Against 5 measured rates of silanes' and aluminium alkyls' eliminations at high pressure, the rates were off by a mean factor of 18.1 in ωB97M-V, 19.8 in PBE0-D3(BJ) and 86.0 in r²SCAN-D4. As free-energy barriers, in ωB97M-V, 8 differences between them of over 0.2 eV (0.68 on average) were 29% off, and 100% had the right sign. So ωB97M-V missed our pass mark (tenfold, with differences under 50% off and 85% right in sign). No transition metal's rate was checked, nor the slowing at low pressure.", "searched": {"starts_of_the_molecule": 44, "channels_ranked_by_the_learned_potential": 20, "saddles_sought": 6, "saddles_that_it_found": 5}, "doubts": ["Some of these results are doubtful; see the notes after them."], "channels": [{"reaction": "Al(Me-amd)(C2H5)2 → AlH(Me-amd)(C2H5) + C2H4", "how": "H moves from C to Al through a ring of 4 atoms, and the bond between that Al and C breaks", "products_less_the_molecule": {"enthalpy_at_298_K_kJ_per_mol": {"ωB97M-V": 121.4, "PBE0-D3(BJ)": 134.0, "r²SCAN-D4": 126.4, "ωB97M(2)": 120.6, "CCSD(T)": 115.6}, "agreement": "They agree on its sign, and span 18 kJ/mol, or 15% of ωB97M-V's.", "the_same_in_plane_waves": {"rev-vdW-DF2": 112.5, "r²SCAN+rVV10": 127.2, "optB88-vdW": 111.4, "RPBE": 93.2}, "PBE0-D3(BJ)_entropy_at_298_K_and_1_bar_J_per_mol_K": 156}, "saddle": {"notes": "It's the lowest of 32 tries with the learned potential, refined in PBE0-D3(BJ). Only the potential's own saddle, which lies close by, was followed downhill to both sides.", "over_the_molecule": {"enthalpy_at_298_K_kJ_per_mol": {"ωB97M-V": 202.3, "PBE0-D3(BJ)": 196.1, "r²SCAN-D4": 185.6, "ωB97M(2)": 206.9, "CCSD(T)": 204.6}, "agreement": "They agree on its sign, and span 21 kJ/mol, or 11% of ωB97M-V's.", "the_same_in_plane_waves": {"rev-vdW-DF2": 179.7, "r²SCAN+rVV10": 185.2, "optB88-vdW": 181.8, "RPBE": 187.8}, "PBE0-D3(BJ)_entropy_at_298_K_and_1_bar_J_per_mol_K": -9}, "in_PBE0-D3(BJ)": {"imaginary_wavenumber_cm⁻¹": 651, "breaking": [{"bond": "C–H", "length_Å": 1.626, "PBE0_order": 0.32}, {"bond": "Al–C", "length_Å": 2.236, "PBE0_order": 0.34}], "forming": [{"bond": "Al–H", "length_Å": 1.684, "PBE0_order": 0.46}], "atoms_Å": "Al 0.000 0.000 0.000; C -0.597 -0.917 1.646; H 0.158 -0.751 2.424; H -0.562 -1.996 1.448; C -1.975 -0.530 2.172; H -2.245 -1.071 3.085; H -2.031 0.537 2.403; H -2.758 -0.733 1.436; C 1.766 -1.323 -0.364; H 1.797 -2.032 0.451; H 2.612 -0.660 -0.479; C 0.920 -1.548 -1.449; H 0.358 -2.472 -1.519; H -0.509 -0.775 -1.406; H 1.137 -1.098 -2.410; C -2.542 2.120 -0.207; H -3.227 1.276 -0.287; H -2.747 2.786 -1.053; H -2.798 2.657 0.715; N -1.198 1.626 -0.201; C -0.131 2.375 -0.317; C -0.108 3.860 -0.443; H -1.111 4.278 -0.481; H 0.437 4.154 -1.342; H 0.420 4.294 0.408; N 0.978 1.631 -0.299; C 2.291 2.203 -0.350; H 2.474 2.920 0.460; H 3.030 1.410 -0.249; H 2.490 2.716 -1.299"}}, "forward_rate_at_300_°C": {"log10_per_s_in_100_Pa_of_N2": {"ωB97M-V": -5.6, "PBE0-D3(BJ)": -5.0, "r²SCAN-D4": -4.1, "ωB97M(2)": -6.0, "CCSD(T)": -5.8}, "in_ωB97M-V": {"at_high_pressure": {"log10_per_s": -5.6, "Arrhenius_energy_kJ_per_mol": 211, "log10_of_the_prefactor_per_s": 13.6}, "log10_of_the_share_of_10_Pa_of_this_reactant_that_this_step_alone_would_split_at_equilibrium": 0.0}}}, {"reaction": "Al(Me-amd)(C2H5)2 → Al(Me-amd)(C2H5) + C2H5", "how": "a ligand leaves the metal", "products_less_the_molecule": {"enthalpy_at_298_K_kJ_per_mol": {"ωB97M-V": 346.0, "PBE0-D3(BJ)": 316.5, "r²SCAN-D4": 301.2, "ωB97M(2)": 339.0, "CCSD(T)": 332.5}, "agreement": "They agree on its sign, and span 45 kJ/mol, or 13% of ωB97M-V's.", "the_same_in_plane_waves": {"rev-vdW-DF2": 309.9, "r²SCAN+rVV10": 300.9, "optB88-vdW": 311.3, "RPBE": 277.3}, "PBE0-D3(BJ)_entropy_at_298_K_and_1_bar_J_per_mol_K": 195}, "ceiling_on_the_forward_rate_at_300_°C": {"log10_per_s_in_100_Pa_of_N2": {"ωB97M-V": -11.3, "PBE0-D3(BJ)": -8.6, "r²SCAN-D4": -7.2, "ωB97M(2)": -10.6, "CCSD(T)": -10.0}, "in_ωB97M-V": {"at_high_pressure": {"log10_per_s": -11.3, "Arrhenius_energy_kJ_per_mol": 347, "log10_of_the_prefactor_per_s": 20.3}, "log10_of_the_share_of_10_Pa_of_this_reactant_that_this_step_alone_would_split_at_equilibrium": -8.5}}}, {"reaction": "Al(Me-amd)(C2H5)2 → Al(Me-amd)(C2H5)(CH2) + CH3", "how": "a covalent bond breaks", "products_less_the_molecule": {"enthalpy_at_298_K_kJ_per_mol": {"ωB97M-V": 351.3, "PBE0-D3(BJ)": 343.5, "r²SCAN-D4": 315.7, "ωB97M(2)": 354.3, "CCSD(T)": 343.2}, "agreement": "They agree on its sign, and span 39 kJ/mol, or 11% of ωB97M-V's.", "the_same_in_plane_waves": {"rev-vdW-DF2": 346.4, "r²SCAN+rVV10": 316.8, "optB88-vdW": 338.2, "RPBE": 311.8}, "PBE0-D3(BJ)_entropy_at_298_K_and_1_bar_J_per_mol_K": 176}, "ceiling_on_the_forward_rate_at_300_°C": {"log10_per_s_in_100_Pa_of_N2": {"ωB97M-V": -12.5, "PBE0-D3(BJ)": -11.8, "r²SCAN-D4": -9.3, "ωB97M(2)": -12.8, "CCSD(T)": -11.8}, "in_ωB97M-V": {"at_high_pressure": {"log10_per_s": -12.5, "Arrhenius_energy_kJ_per_mol": 356, "log10_of_the_prefactor_per_s": 19.9}, "log10_of_the_share_of_10_Pa_of_this_reactant_that_this_step_alone_would_split_at_equilibrium": -9.2}}}, {"reaction": "Al(Me-amd)(C2H5)2 → Al(C2H5)2 + Me-amd", "how": "a ligand leaves the metal", "products_less_the_molecule": {"enthalpy_at_298_K_kJ_per_mol": {"ωB97M-V": 510.0, "PBE0-D3(BJ)": 482.9, "r²SCAN-D4": 476.5, "ωB97M(2)": 508.8, "CCSD(T)": 504.7}, "agreement": "They agree on its sign, and span 34 kJ/mol, or 7% of ωB97M-V's.", "the_same_in_plane_waves": {"rev-vdW-DF2": 469.9, "r²SCAN+rVV10": 478.6, "optB88-vdW": 473.9, "RPBE": 418.3}, "PBE0-D3(BJ)_entropy_at_298_K_and_1_bar_J_per_mol_K": 205}, "ceiling_on_the_forward_rate_at_300_°C": {"log10_per_s_in_100_Pa_of_N2": {"ωB97M-V": -25.7, "PBE0-D3(BJ)": -23.2, "r²SCAN-D4": -22.6, "ωB97M(2)": -25.6, "CCSD(T)": -25.2}, "in_ωB97M-V": {"at_high_pressure": {"log10_per_s": -25.7, "Arrhenius_energy_kJ_per_mol": 513, "log10_of_the_prefactor_per_s": 21.1}, "log10_of_the_share_of_10_Pa_of_this_reactant_that_this_step_alone_would_split_at_equilibrium": -15.7}}}, {"reaction": "Al(Me-amd)(C2H5)2 → Al(Me-amd) + CH3CH2CH2CH3", "how": "an elimination", "products_less_the_molecule": {"enthalpy_at_298_K_kJ_per_mol": {"ωB97M-V": 147.9, "PBE0-D3(BJ)": 151.3, "r²SCAN-D4": 164.2, "ωB97M(2)": 143.5, "CCSD(T)": 144.5}, "agreement": "They agree on its sign, and span 21 kJ/mol, or 14% of ωB97M-V's.", "the_same_in_plane_waves": {"rev-vdW-DF2": 132.9, "r²SCAN+rVV10": 163.6, "optB88-vdW": 141.8, "RPBE": 114.0}, "PBE0-D3(BJ)_entropy_at_298_K_and_1_bar_J_per_mol_K": 164}, "saddle": "In 24 tries the learned potential found no saddle that joins these, which doesn't show that there is none. It has no rate."}], "these_channels_together": {"conditions": "10 Pa of the vapour in 100 Pa of N2. In ωB97M-V at 300 °C the fastest is Al(Me-amd)(C2H5)2 → AlH(Me-amd)(C2H5) + C2H4, which has the rate of its saddle. It's for single molecules, with no oligomer counted.", "fastest_of_them_at_300_°C": "the same in every method", "log10_of_the_forward_rate_per_s": {"100 °C": {"ωB97M-V": -15.8, "PBE0-D3(BJ)": -15.0, "r²SCAN-D4": -13.5, "ωB97M(2)": -16.5, "CCSD(T)": -16.2}, "200 °C": {"ωB97M-V": -9.7, "PBE0-D3(BJ)": -9.0, "r²SCAN-D4": -7.8, "ωB97M(2)": -10.2, "CCSD(T)": -9.9}, "300 °C": {"ωB97M-V": -5.6, "PBE0-D3(BJ)": -5.0, "r²SCAN-D4": -4.1, "ωB97M(2)": -6.0, "CCSD(T)": -5.8}, "400 °C": {"ωB97M-V": -2.7, "PBE0-D3(BJ)": -2.2, "r²SCAN-D4": -1.4, "ωB97M(2)": -3.1, "CCSD(T)": -2.9}}, "spread_across_methods_in_powers_of_ten": {"100 °C": 3.0, "200 °C": 2.4, "300 °C": 1.9, "400 °C": 1.7}, "°C_at_which_the_forward_rate_reaches_0.01_per_s": {"ωB97M-V": 430, "PBE0-D3(BJ)": 410, "r²SCAN-D4": 375, "ωB97M(2)": 445, "CCSD(T)": 440}, "°C_at_which_Al(Me-amd)(C2H5)2 → AlH(Me-amd)(C2H5) + C2H4_alone_would_split_1%_of_10_Pa_of_its_reactant_at_equilibrium": {"ωB97M-V": 115, "PBE0-D3(BJ)": 155, "r²SCAN-D4": 135, "ωB97M(2)": 115, "CCSD(T)": 100}}, "species": [{"species": "Al(Me-amd)(C2H5)2", "spin_in_ωB97M-V": "singlet", "in_PBE0-D3(BJ)": {"ligands": [{"ligand": "C2H5", "count": 2, "distances_Å": {"Al–C": [1.97]}, "summed_bond_order": 0.78, "intrinsic_charge_e": -0.4}, {"ligand": "Me-amd", "count": 1, "distances_Å": {"Al–N": [1.941, 1.943]}, "summed_bond_order": 1.0, "intrinsic_charge_e": -0.31}], "centre's_charge_e": {"intrinsic": 1.12, "Bader": 2.37}, "dipole_moment_D": 3.61, "highest_filled_level_eV": -6.23, "orbital_gap_eV": 5.81, "zero_point_energy_kJ_per_mol": 684.8, "entropy_at_298_K_J_per_mol_K": 533, "atoms_Å": "Al 0.000 0.000 0.000; C 0.284 -0.522 1.879; H 1.176 -1.157 1.944; H -0.541 -1.173 2.196; C 0.414 0.657 2.842; H 0.566 0.346 3.881; H 1.257 1.300 2.574; H -0.478 1.288 2.823; C -0.175 -1.334 -1.439; H -0.989 -2.026 -1.187; H 0.726 -1.962 -1.456; C -0.414 -0.736 -2.825; H -0.505 -1.494 -3.609; H -1.330 -0.139 -2.848; H 0.401 -0.067 -3.117; C 2.292 2.122 -0.821; H 3.034 1.329 -0.726; H 2.585 2.923 -0.133; H 2.363 2.510 -1.843; N 0.998 1.583 -0.523; C -0.123 2.287 -0.542; C -0.228 3.734 -0.882; H 0.732 4.154 -1.170; H -0.613 4.288 -0.023; H -0.937 3.874 -1.700; N -1.166 1.537 -0.215; C -2.507 2.040 -0.168; H -2.863 2.382 -1.147; H -3.175 1.244 0.159; H -2.620 2.872 0.537"}}, {"species": "Al(Me-amd)(C2H5)", "spin_in_ωB97M-V": "doublet", "in_PBE0-D3(BJ)": {"ligands": [{"ligand": "C2H5", "count": 1, "distances_Å": {"Al–C": [1.983]}, "summed_bond_order": 0.82, "intrinsic_charge_e": -0.38}, {"ligand": "Me-amd", "count": 1, "distances_Å": {"Al–N": [1.939, 1.942]}, "summed_bond_order": 1.05, "intrinsic_charge_e": -0.32}], "centre's_charge_e": {"intrinsic": 0.7, "Bader": 1.63}, "atoms_Å": "Al 0.000 0.000 0.000; C -0.181 -1.375 -1.417; H -1.006 -2.047 -1.153; H 0.714 -2.006 -1.413; C -0.405 -0.774 -2.804; H -0.504 -1.538 -3.582; H -1.312 -0.165 -2.834; H 0.422 -0.122 -3.095; C 2.289 2.107 -0.846; H 3.023 1.307 -0.756; H 2.583 2.897 -0.146; H 2.367 2.508 -1.863; N 0.988 1.573 -0.568; C -0.129 2.288 -0.556; C -0.224 3.751 -0.816; H 0.732 4.170 -1.120; H -0.564 4.267 0.085; H -0.962 3.947 -1.596; N -1.170 1.527 -0.244; C -2.507 2.029 -0.130; H -2.887 2.420 -1.081; H -3.167 1.217 0.175; H -2.599 2.824 0.619"}}, {"species": "C2H5", "spin_in_ωB97M-V": "doublet", "in_PBE0-D3(BJ)": {"bond_lengths_Å": {"C–H": [1.08, 1.09, 1.1], "C–C": [1.48]}, "atoms_Å": "C 0.000 0.000 0.000; H -0.534 0.409 0.847; H -0.582 -0.301 -0.861; C 1.445 -0.302 0.085; H 1.968 0.394 0.744; H 1.925 -0.270 -0.895; H 1.629 -1.309 0.488"}}, {"species": "Al(C2H5)2", "spin_in_ωB97M-V": "doublet", "in_PBE0-D3(BJ)": {"ligands": [{"ligand": "C2H5", "count": 2, "distances_Å": {"Al–C": [1.984]}, "summed_bond_order": 0.85, "intrinsic_charge_e": -0.35}], "centre's_charge_e": {"intrinsic": 0.71, "Bader": 1.47}, "atoms_Å": "Al 0.000 0.000 0.000; C -1.220 0.244 1.545; H -0.840 -0.403 2.347; H -2.203 -0.171 1.297; C -1.346 1.685 2.040; H -0.376 2.104 2.318; H -1.764 2.341 1.272; H -1.996 1.764 2.917; C 1.224 1.495 -0.439; H 1.787 1.693 0.484; H 0.583 2.378 -0.569; C 2.173 1.340 -1.622; H 2.839 0.484 -1.492; H 2.802 2.222 -1.766; H 1.628 1.175 -2.554"}}, {"species": "Me-amd", "spin_in_ωB97M-V": "doublet", "in_PBE0-D3(BJ)": {"bond_lengths_Å": {"C–H": [1.09, 1.1], "C–N": [1.32, 1.33, 1.43], "C–C": [1.5]}, "atoms_Å": "C 0.000 0.000 0.000; H -0.305 0.853 -0.605; H 0.643 0.364 0.812; H -0.892 -0.425 0.479; N 0.674 -0.959 -0.820; C 1.104 -2.068 -0.248; C 0.920 -2.362 1.213; H -0.140 -2.379 1.479; H 1.360 -3.327 1.449; H 1.391 -1.594 1.831; N 1.739 -3.004 -0.951; C 1.951 -2.793 -2.351; H 1.500 -3.632 -2.890; H 1.565 -1.849 -2.737; H 3.027 -2.865 -2.543"}}, {"species": "Al(Me-amd)(C2H5)(CH2)", "spin_in_ωB97M-V": "doublet", "in_PBE0-D3(BJ)": {"ligands": [{"ligand": "CH2", "count": 1, "distances_Å": {"Al–C": [1.94]}, "summed_bond_order": 0.89, "intrinsic_charge_e": -0.38}, {"ligand": "C2H5", "count": 1, "distances_Å": {"Al–C": [1.969]}, "summed_bond_order": 0.78, "intrinsic_charge_e": -0.41}, {"ligand": "Me-amd", "count": 1, "distances_Å": {"Al–N": [1.939, 1.941]}, "summed_bond_order": 0.98, "intrinsic_charge_e": -0.31}], "centre's_charge_e": {"intrinsic": 1.1, "Bader": 2.39}, "atoms_Å": "Al 0.000 0.000 0.000; C -1.475 -1.160 -0.493; H -2.063 -1.057 -1.404; H -1.826 -2.001 0.105; C 0.518 1.499 -1.167; H -0.337 2.178 -1.274; H 0.702 1.121 -2.180; C 1.738 2.277 -0.675; H 2.622 1.636 -0.611; H 2.000 3.118 -1.324; H 1.575 2.685 0.327; C -0.410 1.232 2.952; H -0.617 0.635 3.847; H 0.240 2.065 3.244; H -1.357 1.660 2.625; N 0.139 0.450 1.883; C 1.263 -0.245 1.967; C 2.139 -0.329 3.170; H 2.276 -1.372 3.461; H 3.127 0.073 2.934; H 1.727 0.223 4.011; N 1.532 -0.857 0.823; C 2.722 -1.624 0.603; H 2.850 -2.420 1.345; H 3.629 -1.007 0.616; H 2.665 -2.099 -0.375"}}, {"species": "CH3", "spin_in_ωB97M-V": "doublet", "in_PBE0-D3(BJ)": {"bond_lengths_Å": {"C–H": [1.08]}, "atoms_Å": "C 0.000 0.000 0.000; H 0.208 0.568 0.894; H -0.318 -1.029 0.076; H 0.110 0.460 -0.970"}}, {"species": "AlH(Me-amd)(C2H5)", "spin_in_ωB97M-V": "singlet", "in_PBE0-D3(BJ)": {"ligands": [{"ligand": "C2H5", "count": 1, "distances_Å": {"Al–C": [1.968]}, "summed_bond_order": 0.79, "intrinsic_charge_e": -0.41}, {"ligand": "Me-amd", "count": 1, "distances_Å": {"Al–N": [1.934, 1.937]}, "summed_bond_order": 1.01, "intrinsic_charge_e": -0.31}, {"ligand": "H", "count": 1, "distances_Å": {"Al–H": [1.596]}, "summed_bond_order": 0.89, "intrinsic_charge_e": -0.26}], "centre's_charge_e": {"intrinsic": 0.97, "Bader": 2.36}, "atoms_Å": "Al 0.000 0.000 0.000; C -0.192 0.570 -1.874; H 0.001 1.648 -1.939; H 0.606 0.110 -2.470; C -1.553 0.246 -2.488; H -1.751 -0.830 -2.476; H -1.642 0.576 -3.528; H -2.366 0.719 -1.930; C -2.468 1.241 1.661; H -2.615 1.058 2.731; H -3.455 1.288 1.185; H -2.016 2.228 1.563; N -1.606 0.274 1.048; C -1.845 -1.029 1.023; C -3.033 -1.701 1.620; H -3.563 -2.268 0.853; H -2.713 -2.413 2.383; H -3.719 -0.988 2.070; N -0.883 -1.678 0.383; C -0.899 -3.095 0.170; H -0.977 -3.659 1.106; H 0.030 -3.394 -0.313; H -1.723 -3.412 -0.481; H 1.366 0.240 0.790"}}, {"species": "C2H4", "spin_in_ωB97M-V": "singlet", "in_PBE0-D3(BJ)": {"bond_lengths_Å": {"C–H": [1.08], "C–C": [1.32]}, "atoms_Å": "C 0.000 0.000 0.000; H 0.339 -0.491 0.905; H 0.673 0.726 -0.442; C -1.177 -0.274 -0.539; H -1.516 0.216 -1.444; H -1.849 -1.000 -0.097"}}, {"species": "Al(Me-amd)", "spin_in_ωB97M-V": "singlet", "in_PBE0-D3(BJ)": {"ligands": [{"ligand": "Me-amd", "count": 1, "distances_Å": {"Al–N": [2.004, 2.008]}, "summed_bond_order": 1.03, "intrinsic_charge_e": -0.34}], "centre's_charge_e": {"intrinsic": 0.34, "Bader": 0.89}, "atoms_Å": "Al 0.000 0.000 0.000; C 2.218 1.761 -1.618; H 1.525 2.602 -1.596; H 2.340 1.465 -2.667; H 3.188 2.127 -1.261; N 1.698 0.711 -0.790; C 2.258 -0.487 -0.699; C 3.502 -0.875 -1.427; H 3.298 -0.935 -2.499; H 3.884 -1.836 -1.090; H 4.270 -0.113 -1.288; N 1.539 -1.289 0.070; C 1.847 -2.670 0.303; H 2.760 -2.797 0.896; H 1.961 -3.252 -0.620; H 1.030 -3.119 0.868"}}, {"species": "CH3CH2CH2CH3", "spin_in_ωB97M-V": "singlet", "in_PBE0-D3(BJ)": {"bond_lengths_Å": {"C–H": [1.09, 1.1], "C–C": [1.52]}, "atoms_Å": "C 0.000 0.000 0.000; H -0.063 -0.921 0.585; H -0.986 0.469 0.013; H 0.693 0.669 0.517; C 0.469 -0.283 -1.416; H -0.256 -0.929 -1.923; H 0.494 0.649 -1.991; C 1.840 -0.938 -1.469; H 2.565 -0.292 -0.962; H 1.814 -1.870 -0.895; C 2.308 -1.221 -2.885; H 1.616 -1.890 -3.402; H 3.294 -1.690 -2.898; H 2.372 -0.300 -3.470"}}], "relaxed_again_in_plane_waves": {"method": "From the same search, relaxed in rev-vdW-DF2 with the spin held, and with vibrations by finite differences. Its entropy is harmonic, at 1 bar, with softer modes raised to 50 cm⁻¹.", "species": [{"species": "Al(Me-amd)(C2H5)2", "in_rev-vdW-DF2": {"spin": "singlet", "entropy_at_298_K_J_per_mol_K": 565, "wavenumbers_cm⁻¹_(imaginary_as_negative)": "27 30 35 49 57 77 83 99 102 130 170 192 205 226 231 249 280 316 324 389 554 558 560 584 607 611 622 797 889 903 922 936 949 980 990 1009 1072 1083 1102 1125 1143 1178 1180 1212 1218 1250 1347 1358 1360 1390 1397 1400 1406 1423 1426 1445 1446 1447 1448 1450 1452 1455 1455 1493 1532 2885 2892 2898 2900 2913 2914 2922 2926 2928 2932 2954 2962 2962 2976 2976 3006 3012 3014 3059"}}]}, "notes_on_the_results": {"doubts": ["The DFT code warned of Me-amd in CCSD(T) (reference not lowest), so that method's value is less sure."]}, "run_times": ["search over shapes, conformers and spins, with the learned potential OrbMol-v2, 2 runs (26 to 30 atoms): 204 to 283 s each on 16 vCPUs (AMD EPYC).", "rev-vdW-DF2 relaxations and vibrations in plane waves, in the DFT code (30 atoms): 1,601 s on 16 vCPUs (AMD EPYC).", "single points in four functionals in plane waves, in the DFT code, 3 runs (30 atoms): 85 to 229 s each on 16 vCPUs (AMD EPYC).", "PBE0-D3(BJ) relaxations and vibrations, in the DFT code (30 atoms): 144 s on 16 vCPUs (AMD EPYC).", "single points in four functionals, with PBE0's charges and bond orders, in the DFT code, 2 runs (30 atoms): 84 to 162 s each on 16 vCPUs (AMD EPYC).", "survey of the ways to fall apart, with the learned potential OrbMol-v2 (30 atoms): 74 s on 16 vCPUs (Intel Xeon).", "CCSD(T) in a triple-zeta basis, and MP2 in a quadruple-zeta one, in the DFT code, 3 runs (26 to 30 atoms): 35 to 49 s each on one H200.", "search over shapes, conformers and spins, with the learned potential OrbMol-v2, 9 runs (4 to 24 atoms): 13 to 204 s each on 4 vCPUs (AMD EPYC, Intel Xeon).", "PBE0-D3(BJ) relaxations and vibrations, in the DFT code, 4 runs (16 to 26 atoms): 111 to 587 s each on 8 vCPUs (AMD EPYC).", "single points in four functionals, with PBE0's charges and bond orders, in the DFT code, 4 runs (16 to 26 atoms): 105 to 171 s each on 8 vCPUs (AMD EPYC).", "CCSD(T) in a triple-zeta basis, and MP2 in a quadruple-zeta one, in the DFT code (23 atoms): 51 s on one H100.", "single points in four functionals in plane waves, in the DFT code, 10 runs (4 to 26 atoms): 59 to 307 s each on 8 vCPUs (AMD EPYC).", "PBE0-D3(BJ) relaxations and vibrations, in the DFT code, 6 runs (4 to 15 atoms): 8 to 181 s each on 4 vCPUs (AMD EPYC).", "single points in four functionals, with PBE0's charges and bond orders, in the DFT code, 6 runs (4 to 15 atoms): 8 to 95 s each on 4 vCPUs (AMD EPYC).", "CCSD(T) in a triple-zeta basis, and MP2 in a quadruple-zeta one, in the DFT code, 3 runs (4 to 7 atoms): 4 to 9 s each on 4 vCPUs (AMD EPYC).", "CCSD(T) in a triple-zeta basis, and MP2 in a quadruple-zeta one, in the DFT code, 5 runs (14 to 16 atoms): 16 to 673 s each on 16 vCPUs (AMD EPYC, Intel Xeon).", "search for a saddle point, with the learned potential OrbMol-v2, 6 runs (30 atoms): 220 to 977 s each on 16 vCPUs (AMD EPYC, Intel Xeon).", "CCSD(T) in a triple-zeta basis, and MP2 in a quadruple-zeta one, in the DFT code (24 atoms): 397 s on 32 vCPUs (AMD EPYC).", "PBE0-D3(BJ) saddle search and vibrations, in the DFT code (30 atoms): 144 s on 16 vCPUs (AMD EPYC)."]}